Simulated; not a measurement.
{"formula": "Na4LiCoF8", "space_group": "Cmmm", "property": "effective masses", "method": {"name": "r²SCAN+U without spin–orbit coupling or phonons, as the bare bands' conductivity masses, averaged over each edge's carriers at 300 K", "program": "The DFT code and BoltzTraP2 26.3.1"}, "notes": ["A carrier's mass is the harmonic mean over directions.", "The distance to the next band is the least at one k-point, among the states within 0.1 eV of the edge.", "The moments are held in their order, which a real crystal may have lost at 300 K. Another order, even of nearly the same energy, can halve or double a heavy mass.", "Values are capped at 50 mₑ. A heavier mass is only rough, and the interpolation's noise can make it far too light.", "These masses can depend strongly on the U, and with the same U two codes differed by a quarter in one of our tests. Real carriers in such a crystal may hop as small polarons, which are left out.", "The remaining notes are on the crystal's structure and ground state.", "In our tests on five chlorides and bromides, the gap in r²SCAN with a U was up to 1.5 eV too narrow. We have tested no fluoride, whose gap may be several eV too narrow.", "r²SCAN+U can choose the wrong magnetic order, or give one to a crystal that really has none."], "caution": "Some of these results are doubtful; see the notes after them.", "values": {"electron_mass_mₑ": "over 50", "electron_masses_by_direction_mₑ": {"along a": "over 50", "along c": "over 50", "along b": "over 50"}, "electron_density_of_states_mass_mₑ": 25, "effective_density_of_conduction_states_at_300_K_per_cm3": 3.1e+21, "distance_to_the_next_conduction_band_of_its_spin_eV": 0.12, "hole_mass_mₑ": "over 50", "hole_masses_by_direction_mₑ": {"along a": 25, "along b": "over 50", "along c": "over 50"}, "hole_density_of_states_mass_mₑ": 20, "effective_density_of_valence_states_at_300_K_per_cm3": 2.3e+21, "distance_to_the_next_valence_band_of_its_spin_eV": 0.02}, "structure": {"cell": {"a": 6.508, "b": 9.038, "c": 6.315}, "sites": [["Na", "8m", 0.25, 0.25, 0.2398], ["Li", "2a", 0, 0, 0], ["Co", "2d", 0, 0, 0.5], ["F", "4i", 0, 0.2122, 0], ["F", "4j", 0, 0.217, 0.5], ["F", "8o", 0.1976, 0, 0.2772]], "relaxed_in": "r²SCAN+U (U = 2.3 eV on Co)", "starting_structure": "a calculated one, made by putting other elements into a structure from the Materials Project or the Crystallography Open Database and relaxing it with the learned potential PET-OMat"}, "ground_state": {"method": "r²SCAN+U", "program": "dft", "energy_above_hull_meV_per_atom": 36, "magnetic_order": "antiferromagnetic", "kind_of_order_is_decided_in_this_method": false}, "notes_on_the_results": {"notes": ["Electrons: 71 mₑ along a, 2500 along c and 3900 along b, with a harmonic mean of 200. Their density-of-states mass, with all bands and valleys, is 24.8 mₑ. At the edge's own wavevector, the next band of its spin lies 0.15 eV higher. Among the states within 0.1 eV of the edge, that vertical distance falls to about 0.12 eV.", "Holes: 24.9 mₑ along a, 390 along b and 430 along c, with a harmonic mean of 67. Their density-of-states mass, with all bands and valleys, is 20.2 mₑ. At the edge's own wavevector, the next band of its spin lies 0.09 eV lower. Among the states within 0.1 eV of the edge, that vertical distance falls to about 0.02 eV.", "The magnetic cell is twice as large as the crystal's primitive cell. That folds the bands, so the next band can be the same one, brought from another wavevector.", "The remaining notes are on the crystal's structure and ground state.", "The magnetic order is undecided, since the lowest states are too close to rank with confidence."], "on_the_method": {"known_error": "We have no test on magnets or on bands as narrow as its electrons' and holes', whose masses depend strongly on the functional and the U, and whose real carriers often hop as small polarons."}}, "run_times": {"this_property": ["r²SCAN+U single point with band energies, 4 runs (28 atoms, 96 k-points, spin-polarised): from 25 s (bands at 34 k-points) to 2.6 min (bands at 320 k-points) on 16 vCPUs (Intel Xeon), summing to 4.9 min.", "BoltzTraP2, band interpolation and Boltzmann transport (28 atoms, 16 bands, 34 irreducible k-points): 6 s on 4 vCPUs (Intel Xeon).", "Together these used 79 vCPU-minutes."]}}